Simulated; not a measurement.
{"formula": "RuIn3", "space_group": "P4_2/mnm", "property": "a U for most anions' p and metals' d shells, and the gap", "method": {"name": "ACBN0, starting from the crystal as relaxed in r²SCAN", "program": "Octopus 16.4; Quantum ESPRESSO 7.5", "run_in": "PBEsol+U by ACBN0", "as_run": ["Octopus calculated a U, less its J, for each shell below, from its own orbitals and occupations by ACBN0, self-consistently in PBEsol, without spin or spin–orbit coupling and with no atom moved."], "by_quantity": ["band gap: PBEsol with ACBN0's U's; with no U on a p shell"], "in_general": "ACBN0 gives most anions' p shells and most metals' filled or filling d shells a U, from their Hartree–Fock energy, self-consistently in PBEsol without spin–orbit coupling. Its orbitals aren't orthogonalised, which can change gaps by 1 eV. A magnet starts from its ground state's order, and its orbitals' states aren't searched. On 67 crystals, four magnetic, our tests missed measured gaps by 0.5 eV on average, and by up to 2.4. Octopus calculates the U's and the bands, and Quantum ESPRESSO checks the gap with the same U's. Our own scripts read the gaps from them."}, "notes": ["Octopus calculated a U, less its J, for each shell below, from its own orbitals and occupations by ACBN0, self-consistently in PBEsol, without spin or spin–orbit coupling and with no atom moved.", "The band edges were sought on the k-mesh, and at the ground state's own edges and nearest valleys.", "No p shell gets a U in this crystal, so a gap between s and p bands stays about as narrow as in plain PBEsol."], "caution": "Some of these results are doubtful; see the notes after them.", "values": {"band_gap_by_ACBN0_in_eV": "0 (with no U on a p shell)", "mean_U_of_the_most_electronegative_anion's_p_shell_by_ACBN0_in_eV": null}, "structure": {"cell": {"a": 7.023, "c": 7.298}, "sites": [["Ru", "4f", 0.1561, 0.1561, 0], ["In", "4c", 0, 0.5, 0], ["In", "8j", 0.3449, 0.3449, 0.2636]], "relaxed_in": "r²SCAN", "starting_structure": "a calculated one from the Materials Project"}, "notes_on_the_results": {"notes": ["Warning: the run was set up for an insulator, so the U's of this metallic state are not settled.", "Hubbard U: In1 4d 16.23, In2 4d 16.01 and Ru 4d 5.00 eV. No other shell gets one. A state counts towards a U by its share on that shell, so the U is smaller, often by half, where the shell's band mixes with another.", "Band gap: those U's give none (Quantum ESPRESSO, which checks it, gives none). In plain PBEsol, on the same structure, the gap is 0.23 eV."], "on_the_method": {"caveats": ["Warning: the run was set up for an insulator, so the U's of this metallic state are not settled."]}}, "run_times": {"this_calculation": ["Octopus, PBEsol ACBN0 self-consistent DFT+U ground state with a second run without U (16 atoms, 2×2×2 k-mesh, 42×42×44 real-space grid): 47 min on 16 vCPUs (AMD EPYC)."]}}